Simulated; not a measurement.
{"material": "amorphous Si₆₇Al₂₁Ge₁₂ oxide", "family": "silicate glasses and oxynitrides", "design": {"base": "Si", "second": "Al", "second_percent": 21, "third": "Ge", "third_percent": 12, "fourth": null, "fourth_percent": 0, "nitrogen": 0}, "nominal_atomic_percent": {"Al": 7.25, "Ge": 4.15, "O": 65.46, "Si": 23.14}, "method": "One cell of this glass, which learned potentials quenched from the melt and DFT then relaxed. One cell's values scatter about the glass's. Springs kept the hot anions from pairing. So fast a quench leaves more disorder than a real glass has, and the composition may really crystallise or unmix. VASP then calculated the cells in r²SCAN+rVV10 at one k-point, without spin. A cell counts as relaxed if no force is over 0.15 eV/Å. A learned potential proposes how the ions follow a strain or a field, and directions in which it slides are pinned. That can leave one cell's modulus a fifth too high. The moduli are Voigt's averages, an upper bound. Neighbours are counted within 1.32 times the cation's usual distance to its three nearest anions, and their means are over the cations. The mean bond length averages each kind of bond's median. The formation energy is from the elements' crystals and molecules, whose runs had their own cutoff and k-meshes, with no correction. The electrons' responses are plain r²SCAN's. The spectrum is of independent electrons on a finer mesh, with the empty bands raised by HSE06's shift. Tauc's line is fitted where α is 30,000 to 100,000 per cm, and no gap is given where it ends well below the cells' lowest transitions. The index is at 633 nm, from ε∞ in a finite field, with that spectrum's dispersion.", "check_against_measurements": {"summary": "Against measurements on dense films and bulk glasses of oxides and oxynitrides, this method's mean error, and its root-mean-square error in a change, were: density 1% low and 5% (45 cases); Young's modulus 18% low and 21% (29 cases); index 1% high and 3% (34 cases); dielectric constant κ 3% low and 37% (76 cases); Tauc gap 13% low and 23% (31 cases, and 1 with no value). Over amorphous materials of all sorts, they were 1% high and 2% for 50 bond lengths, and 1% high and 13% for 53 coordination numbers. No formation energy or thermal conductivity was compared.", "properties": {"density": {"bar": "met", "least_change_taken_as_resolved": "12%"}, "Young's modulus": {"bar": "missed, with an error in a change of 21% (23% among films), against a bar of 11% and 64% for predicting no change", "least_change_taken_as_resolved": "26%"}, "refractive index": {"bar": "missed, with an error in a change of 4.1% among films, against a bar of 3.5% and 19% for predicting no change", "least_change_taken_as_resolved": "7%"}, "dielectric constant κ": {"bar": "missed, with an error in a change of 37% (45% among films), against a bar of 15% and 90% for predicting no change", "least_change_taken_as_resolved": "57%"}, "Tauc gap": {"bar": "missed, with an error in a change of 23%, against a bar of 9% and 39% for predicting no change", "least_change_taken_as_resolved": "26%"}, "mean bond length": {"bar": "missed, with an error in a change of 2.7% among films, against a bar of 2% and 22% for predicting no change", "least_change_taken_as_resolved": "4%"}, "mean coordination number": {"bar": "missed, with an error in a change of 13% (15% among films), against a bar of 10% and 69% for predicting no change", "least_change_taken_as_resolved": "17%"}}}, "atoms_in_the_cell": {"Al": 8, "Ge": 4, "O": 66, "Si": 23}, "density_g_per_cm3": 2.639, "youngs_modulus_gpa": 72.22, "mean_coordination": 4.057, "mean_bond_length_angstrom": 1.672, "formation_energy_ev_per_atom": -2.817, "static_dielectric_constant": 4.826, "refractive_index": 1.535, "tauc_gap_ev": 6.26, "bulk_modulus_gpa": 41.699, "shear_modulus_gpa": 29.81, "electronic_dielectric_constant": 2.327, "hse06_gap_between_levels_at_gamma_ev": 5.659, "failures": [], "structure_from_the_learned_potential": {"cubic_cell_side_angstrom": 11.245, "positions_angstrom": {"Al": [[9.971, 5.124, 0.198], [9.217, 7.738, 4.029], [8.088, 0.613, 8.513], [10.772, 2.978, 1.315], [4.766, 1.717, 4.126], [4.2, 2.593, 1.154], [3.249, 0.145, 10.678], [0.764, 2.476, 5.996]], "Ge": [[7.171, 11.066, 3.01], [1.013, 8.307, 9.672], [5.249, 5.114, 9.041], [7.369, 4.34, 7.197]], "O": [[2.104, 4.231, 9.583], [2.452, 4.673, 3.373], [10.762, 4.073, 6.037], [7.576, 8.256, 11.073], [6.299, 6.281, 9.825], [8.48, 8.315, 5.936], [1.195, 6.609, 9.498], [2.244, 0.21, 7.415], [0.472, 4.973, 0.387], [7.99, 4.205, 8.83], [7.872, 10.185, 4.378], [4.857, 5.521, 2.779], [3.75, 5.966, 8.678], [10.482, 1.683, 5.649], [3.741, 9.525, 6.785], [10.532, 4.34, 8.604], [10.213, 6.539, 7.111], [0.701, 2.615, 11.14], [8.308, 10.975, 6.985], [2.025, 1.192, 9.773], [9.699, 4.457, 1.846], [8.171, 7.57, 8.523], [2.044, 8.645, 11.033], [5.249, 3.638, 9.983], [9.452, 9.993, 0.766], [3.451, 2.163, 2.808], [8.654, 0.647, 2.512], [9.347, 6.023, 4.054], [10.657, 1.14, 1.042], [7.781, 5.879, 6.479], [0.806, 8.274, 2.081], [11.169, 11.153, 10.227], [5.471, 3.321, 4.263], [6.911, 9.947, 1.681], [8.604, 10.598, 9.629], [1.993, 2.548, 4.835], [2.732, 6.535, 1.435], [3.65, 10.318, 9.39], [6.517, 1.341, 9.021], [4.0, 1.97, 8.392], [5.677, 3.307, 1.609], [10.708, 8.476, 4.374], [3.183, 7.19, 3.914], [8.592, 8.075, 2.42], [8.149, 3.053, 6.328], [9.569, 3.485, 10.859], [9.288, 1.889, 8.704], [3.351, 8.991, 2.016], [4.517, 1.4, 10.973], [4.595, 0.586, 5.475], [7.301, 4.853, 2.962], [4.566, 9.473, 4.31], [2.018, 0.239, 0.694], [1.437, 2.616, 7.558], [1.384, 5.406, 7.294], [8.953, 6.208, 10.672], [0.726, 2.877, 2.558], [5.808, 0.789, 3.066], [1.904, 9.504, 4.142], [5.665, 4.493, 7.432], [11.026, 10.564, 2.886], [2.927, 3.692, 0.722], [1.602, 9.049, 8.238], [6.171, 9.726, 6.311], [9.206, 3.347, 4.001], [10.565, 8.682, 9.948]], "Si": [[0.491, 9.19, 3.41], [4.744, 10.25, 5.736], [9.353, 3.374, 9.247], [8.862, 4.739, 3.243], [2.217, 8.072, 1.282], [7.746, 7.015, 10.012], [11.029, 5.138, 7.284], [2.11, 3.079, 3.326], [1.642, 3.992, 11.097], [8.677, 7.085, 7.071], [2.427, 1.591, 8.228], [9.967, 11.216, 1.914], [9.55, 2.962, 5.508], [0.849, 0.959, 11.066], [2.849, 10.065, 8.0], [3.31, 5.933, 2.87], [8.051, 8.93, 1.199], [5.184, 2.064, 9.51], [2.174, 5.583, 8.712], [9.929, 10.135, 10.31], [3.289, 8.793, 3.642], [5.815, 4.203, 2.939], [7.724, 9.907, 5.978]]}}, "structure_relaxed_by_dft": {"cubic_cell_side_angstrom": 11.159, "positions_angstrom": {"Al": [[9.904, 5.126, 0.199], [9.204, 7.681, 4.05], [8.041, 0.614, 8.455], [10.669, 2.978, 1.254], [4.714, 1.727, 4.117], [4.207, 2.574, 1.154], [3.245, 0.097, 10.609], [0.713, 2.379, 5.952]], "Ge": [[7.08, 11.004, 2.987], [0.961, 8.231, 9.574], [5.182, 5.102, 8.972], [7.273, 4.25, 7.13]], "O": [[2.134, 4.191, 9.487], [2.39, 4.646, 3.381], [10.635, 3.965, 6.002], [7.54, 8.203, 10.998], [6.233, 6.263, 9.749], [8.426, 8.231, 5.846], [1.128, 6.532, 9.385], [2.238, 0.196, 7.323], [0.48, 4.94, 0.37], [7.919, 4.151, 8.76], [7.812, 10.155, 4.353], [4.793, 5.483, 2.762], [3.705, 5.991, 8.595], [10.362, 1.579, 5.567], [3.716, 9.405, 6.7], [10.467, 4.314, 8.561], [10.132, 6.47, 7.03], [0.722, 2.59, 11.031], [8.313, 10.884, 6.947], [2.028, 1.137, 9.698], [9.631, 4.467, 1.839], [8.086, 7.543, 8.417], [2.018, 8.575, 10.913], [5.193, 3.634, 9.933], [9.382, 9.922, 0.798], [3.426, 2.163, 2.794], [8.547, 0.695, 2.472], [9.353, 5.97, 4.084], [10.57, 1.134, 1.004], [7.705, 5.785, 6.408], [0.806, 8.298, 2.067], [11.099, 11.022, 10.143], [5.449, 3.316, 4.265], [6.836, 9.845, 1.694], [8.492, 10.531, 9.605], [1.959, 2.487, 4.81], [2.674, 6.489, 1.423], [3.634, 10.201, 9.3], [6.484, 1.363, 8.928], [3.966, 1.972, 8.318], [5.684, 3.295, 1.609], [10.687, 8.443, 4.397], [3.136, 7.172, 3.888], [8.583, 8.011, 2.44], [8.027, 2.932, 6.275], [9.507, 3.458, 10.811], [9.265, 1.86, 8.65], [3.372, 8.936, 1.965], [4.502, 1.377, 10.894], [4.593, 0.583, 5.456], [7.25, 4.9, 2.988], [4.618, 9.401, 4.253], [2.017, 0.209, 0.713], [1.363, 2.566, 7.518], [1.384, 5.334, 7.181], [8.898, 6.164, 10.53], [0.691, 2.853, 2.523], [5.711, 0.81, 3.006], [1.954, 9.537, 4.091], [5.57, 4.433, 7.371], [10.919, 10.556, 2.929], [2.941, 3.676, 0.725], [1.553, 8.966, 8.136], [6.158, 9.643, 6.316], [9.095, 3.296, 3.954], [10.43, 8.58, 9.888]], "Si": [[0.516, 9.193, 3.418], [4.747, 10.157, 5.699], [9.292, 3.345, 9.193], [8.814, 4.728, 3.243], [2.202, 8.038, 1.258], [7.682, 6.987, 9.911], [10.94, 5.068, 7.208], [2.064, 3.047, 3.308], [1.661, 3.964, 11.003], [8.595, 7.001, 6.989], [2.401, 1.568, 8.159], [9.872, 0.006, 1.919], [9.426, 2.863, 5.45], [0.847, 0.932, 10.989], [2.825, 9.956, 7.91], [3.249, 5.899, 2.861], [8.0, 8.848, 1.225], [5.148, 2.067, 9.437], [2.148, 5.54, 8.606], [9.827, 10.047, 10.252], [3.31, 8.766, 3.597], [5.789, 4.199, 2.939], [7.703, 9.831, 5.942]]}}, "run_times": ["melt and quench on the learned potential PET-MAD-S 1.6 (with VASP's single points, to correct its pressure), 6 runs (96 to 104 atoms): 6,699 to 13,053 s each on 4 vCPUs (AMD EPYC).", "r²SCAN+rVV10 relaxation in VASP, 5 runs (96 to 104 atoms): 429 to 1,293 s each on 16 vCPUs (AMD EPYC, Intel Xeon).", "r²SCAN response to a field in VASP, 4 runs (96 to 101 atoms): 1,218 to 3,727 s each on 16 vCPUs (AMD EPYC).", "r²SCAN+rVV10 force constants in VASP, 4 runs (96 to 101 atoms): 1,364 to 2,256 s each on 16 vCPUs (AMD EPYC, Intel Xeon).", "r²SCAN+rVV10 elastic constants in VASP, 5 runs (96 to 104 atoms): 1,347 to 4,016 s each on 16 vCPUs (AMD EPYC).", "HSE06 levels in VASP, 4 runs (96 to 101 atoms): 163 to 214 s each on 16 vCPUs (AMD EPYC, Intel Xeon).", "r²SCAN optical spectrum in VASP, 4 runs (96 to 101 atoms): 475 to 686 s each on 16 vCPUs (AMD EPYC).", "r²SCAN response to a field in VASP (again, by damped steps, as the Born charges had missed their sum rule), 2 runs (96 to 101 atoms): 1,460 to 2,218 s each on 16 vCPUs (AMD EPYC, Intel Xeon).", "r²SCAN+rVV10 relaxation in VASP, with no result as it passed its time limit: 39,604 s on 16 vCPUs (AMD EPYC)."]}